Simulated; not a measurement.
{"formula": "RbTl2MnBr6", "space_group": "P1", "property": "band gap", "method": {"name": "HSE06, without phonons or spin–orbit coupling, but for the values that name the coupling", "program": "dft", "known_error": "In our tests on 44 magnetic insulators of 3d metals, HSE06 missed the measured gap, mostly an edge of absorption, by 0.7 eV on average, and was usually too wide."}, "notes": ["The least direct gap is taken within one spin.", "HSE06's band edges were sought on its k-mesh, at points where the ground state's bands lie at or near their edges, and where its own levels pointed to a narrower gap. So a place that symmetry doesn't fix is usually taken from those bands, and is only rough.", "HSE06 can hold up moments and open a false gap in a compound that is really a metal, as many with one d electron or a mixed valence are.", "That is with the moments along c, and is only an estimate, since a magnet's band edges may be other states in the two methods.", "Coordinates of k are in the reciprocal axes of the conventional cell.", "The remaining notes are on the crystal's structure and ground state.", "r²SCAN+U+rVV10 can choose the wrong magnetic order, or give one to a crystal that really has none."], "caution": "The crystal's structure or ground state is in some doubt; see the notes after the results.", "structure": {"cell": {"a": 10.946, "b": 8.771, "c": 10.415, "alpha": 91.73, "beta": 92.44, "gamma": 138.53}, "sites": [["Rb", "1a", 0, 0, 0], ["Rb", "1a", 0.6037, 0.0427, 0.4826], ["Tl", "1a", 0.0893, 0.4708, 0.7594], ["Tl", "1a", 0.1101, 0.6165, 0.2455], ["Tl", "1a", 0.5117, 0.528, 0.2608], ["Tl", "1a", 0.6558, 0.515, 0.7447], ["Mn", "1a", 0.0947, 0.0348, 0.5096], ["Mn", "1a", 0.5981, 0.0458, 0.0051], ["Br", "1a", 0.2071, 0.207, 0.7347], ["Br", "1a", 0.2471, 0.4551, 0.4393], ["Br", "1a", 0.2968, 0.5695, 0.0412], ["Br", "1a", 0.3972, 0.1885, 0.4854], ["Br", "1a", 0.4083, 0.0123, 0.836], ["Br", "1a", 0.5049, 0.1393, 0.1756], ["Br", "1a", 0.684, 0.9436, 0.8325], ["Br", "1a", 0.7771, 0.0623, 0.1797], ["Br", "1a", 0.7915, 0.8774, 0.5302], ["Br", "1a", 0.8986, 0.5139, 0.9723], ["Br", "1a", 0.94, 0.6117, 0.5773], ["Br", "1a", 0.9854, 0.8603, 0.2852]], "relaxed_in": "r²SCAN+U+rVV10 (U = 1.7 eV on Mn)", "starting_structure": "a calculated one from the Alexandria database"}, "values": {"band_gap_eV": 0.81, "gap_type": "indirect", "valence_top_at": "zone-boundary point k = (0, 0, 0.5)", "conduction_bottom_at": "zone-boundary point k = (0, 0.5, 0)", "least_direct_gap_eV": 0.91, "least_direct_gap_at": "near k = (0.12, −0.07, 0.43)", "band_gap_with_spin_orbit_eV": 0.79, "sizes_of_the_largest_moments_within_atomic_spheres_μB": {"Mn": 4.0}}, "ground_state": {"method": "r²SCAN+U+rVV10", "program": "dft", "energy_above_hull_meV_per_atom": 95, "band_gap_eV": 0.2, "band_gap_with_spin_orbit_eV": 0.18, "magnetic_order": "ferromagnetic", "kind_of_order_is_decided_in_this_method": false}, "notes_on_the_results": {"notes": ["Both edges belong to the majority spin.", "The gap with spin–orbit coupling is HSE06's, less the 0.02 eV that the coupling takes from the gap in r²SCAN+U+rVV10 on this structure.", "The coupling changes the ground state's gap by at most a third, and on average narrows its direct gaps by under a third of the least one, so the bands are taken not to be inverted by it.", "The remaining notes are on the crystal's structure and ground state.", "The crystal's relaxation began in space group P1 with 10 atoms in the primitive cell, and didn't keep that symmetry.", "The magnetic order is undecided, since an order that lay near or below parallel spins in rougher runs has no final run on this structure."]}, "run_times": {"this_property": ["HSE06 single point with band energies, 4 runs (20 atoms, 12 k-points, spin-polarised): from 96 s (bands at 9 k-points) to 3.1 min (bands at 15 k-points) on 32 vCPUs (Intel Xeon), summing to 9.7 min.", "PBEsol+U single point, 2 runs (20 atoms, 4 k-points, spin-polarised): 19 to 21 s each on 4 vCPUs (Intel Xeon).", "PBEsol+U search for the lowest filling of the orbitals (20 atoms, 4 k-points, spin-polarised, light settings): 38 s on 4 vCPUs (Intel Xeon).", "Together these used 5.2 vCPU-hours."]}}